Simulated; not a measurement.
{"formula": "Hg3ZnS4", "space_group": "P-43m", "property": "second-order optical susceptibility", "method": {"name": "r²SCAN perturbation theory to third order, for the electrons at low frequency with the ions held, on the structure from r²SCAN+rVV10", "program": "The DFT code, with our own scripts for the figures over directions", "known_error": "The error of these figures isn't known, since our tests against measurement counted no such run."}, "notes": ["The response has local fields but no excitons, and keeps r²SCAN's own gap, which is about 0.4 eV on its k-mesh, though a mesh can miss the band edges.", "A direction in square brackets is a lattice vector's.", "The values leave out spin–orbit coupling."], "caution": "Some of these results are doubtful; see the notes after them.", "structure": {"cell": {"a": 5.757}, "sites": [["Hg", "3c", 0, 0.5, 0.5], ["Zn", "1a", 0, 0, 0], ["S", "4e", 0.2343, 0.2343, 0.2343]], "relaxed_in": "r²SCAN+rVV10", "starting_structure": "a calculated one from the Alexandria database"}, "values": {"powder_d_pm_per_V": null, "largest_d_with_pump_and_harmonic_polarised_alike_pm_per_V": null}, "ground_state": {"method": "r²SCAN+rVV10", "program": "dft", "energy_above_hull_meV_per_atom": 42, "magnetic_order": "none"}, "notes_on_the_results": {"notes": ["This run failed a check, so its figures are only in these notes, as calculated, and aren't given as values. In r²SCAN+rVV10 the least direct gap is only 0.40 eV, under our limit of 0.7 eV, below which a response of third order depends strongly on the gap, and may not be converged.", "d = χ⁽²⁾/2 in pm/V, with x, y and z along a, b and c: d₁₄ = +94.4, and symmetry gives the rest.", "Kurtz and Perry's root mean square over orientations, as for a powder, is 79.8 pm/V. With the pump and its harmonic polarised alike, d reaches 109 pm/V, along [111].", "The electrons' refractive index at low frequency is 2.951. Miller's ratio, the powder's d over the cube of the mean susceptibility of 7.71, is 0.174 pm/V. The run bounds its own numerical error at 0.66 pm/V in an entry of d.", "The remaining notes are on the crystal's structure and ground state.", "In r²SCAN+rVV10, a gap as narrow as this crystal's is often half the real one, or less."]}, "run_times": {"this_property": ["r²SCAN DFPT Raman tensors and χ⁽²⁾ with their ground state (8 atoms, 4×4×4 k-mesh, 9×9×9 k-mesh for the density and further k-points of its own for the field's response): 85 s on 16 vCPUs (AMD EPYC)."]}}